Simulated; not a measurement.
{"material": "amorphous SiO₂/largely crystalline HfO₂ with an oxide layer of 75% Y and 25% La", "family": "dipole layers between amorphous silica and largely crystalline hafnia", "design": {"dopant": "Y", "codopant": "La", "share": 25}, "added_cations_1e14_per_cm2": {"La": 1.81, "Y": 5.44}, "method": "Learned potentials made this structure. NEP89 quenched the two films, and PET-MAD relaxed them, and then, with every mass set to 25 u, melted the middle of the stack at 5000 K, held it at 3200 K for 4.5 ps, cooled it to 1400 K in 9 ps and then to 100 K, and relaxed it. r²SCAN at 500 eV (PAW, Γ point, dipole correction) then relaxed it for up to 12 steps, towards 0.12 eV/Å. Atoms tagged 0 stayed where the potentials put them, and those tagged 2 moved as one body. The undoped stacks' and crystalline oxides' values were calculated beforehand in the DFT code, with the same PAW files. A threshold shift is the vacuum step of a blank, which is the same stack with a layer of HfO₂, less this stack's.", "check_against_measurements": "This method missed its check: for six elements, differences between mean shifts were 0.32 V off, where 0.25 was allowed and predicting no change gives 0.44. That supports a large change's direction, and not its size. The other quantities are unchecked. Measured with Y alone, in other stacks: −0.14 V for 0.1 nm of its oxide, and −0.22 V for 0.7 nm (Zheng et al., IEEE Transactions on Electron Devices, 2022).", "limits": "There is no silicon channel, gate metal or fixed charge, and the layer was put at the interface by hand. The potentials have no explicit long-range electrostatics. PET-MAD's energies favour large dipoles more than r²SCAN's do, so it probably exaggerates differences between layers. The slab's free faces can set its gap. The melt's height is fixed by an assumed volume for each oxide, which the added thickness mostly repeats.", "note": "This is one small glass. Its step scatters from glass to glass by 0.6 to 1.2 V, depending on the layer, so only the mean of many is a prediction. A state's shares are as the DFT code divides it among the atoms, and another division would give other shares.", "zero_of_the_shifts": "The blank only adds HfO₂ to HfO₂, which should shift nothing, yet its vacuum step lies 0.26 ± 0.05 V from that of the stack with no layer, for an unknown cause. So the zero of these shifts is unsure by about that much, and those from the blank were mostly more negative than the measured ones.", "threshold_shift_of_all_cells_V": {"mean": -0.357, "standard_error": 0.072, "cells": 128, "mean_from_the_stack_with_no_layer": -0.092}, "r2SCAN": {"vacuum_step_hafnia_less_silica_eV": -1.106, "slab_gap_eV": 4.107, "highest_filled_state_shares": {"O": 0.92, "Si": 0.0, "Hf": 0.04, "Y": 0.0, "La": 0.03}, "lowest_empty_state_shares": {"O": 0.4, "Si": 0.0, "Hf": 0.42, "Y": 0.0, "La": 0.17}, "threshold_shift_V": 0.016, "largest_force_left_eV_per_angstrom": 0.09, "dopants": {"La": {"effective_coordination_number": 5.17, "oxygen_bond_angstrom": 2.393, "share_of_its_oxygens_on_Si": 0.18, "share_of_its_oxygens_on_Hf": 1.0}, "Y": {"effective_coordination_number": 5.06, "oxygen_bond_angstrom": 2.266, "share_of_its_oxygens_on_Si": 0.3, "share_of_its_oxygens_on_Hf": 0.78}}, "Si_O_Si_bridges": 42, "oxygens_on_one_Si": 12, "O_O_bonds": 0}, "structure_from_the_learned_potentials": {"cell_angstrom": [10.5, 10.5, 29.0], "elements": "O O O Si O O Si Si O O O O O O Si O O Si Si O O O Si O O Si Si Si Si O O O Si Si O O O O O O O O O Si O Si O O O O O O Si Si Si O Si O Si O Si O O Si O Si Si O O O O O O O Hf Hf O O O Hf O O O Hf O Hf Hf O O O O Hf O Hf O O Hf O Hf O Hf O O Hf O Hf O O O O O O Hf O O O O Hf Hf Hf O O O O O Hf O Hf O O O Hf Hf Hf O O Hf O Hf O O O O O O O O O O Y O O Y La O O O O Y Y Y Y La O", "tags": "01010100010011000111100111110000001010000111001100110011100000001111001121211112211112222111111121111222212212222111221122211112121121122122112111111111111111111111", "positions_angstrom": [[1.491, 1.993, 8.629], [3.697, 2.445, 10.028], [9.067, 2.102, 5.123], [4.616, 2.61, 11.298], [9.126, 8.83, 7.281], [2.83, 3.395, 14.738], [10.117, 4.784, 8.005], [3.852, 3.66, 6.292], [1.049, 8.034, 7.348], [5.337, 8.52, 9.794], [8.272, 7.332, 5.28], [5.706, 0.946, 7.85], [7.37, 2.212, 9.458], [0.281, 10.14, 8.861], [5.2, 6.271, 6.907], [8.322, 10.027, 5.086], [3.523, 3.583, 7.852], [0.898, 0.843, 9.757], [2.449, 3.237, 13.204], [9.698, 2.367, 13.4], [7.743, 7.342, 10.262], [2.605, 4.09, 5.38], [10.39, 8.672, 8.283], [1.959, 0.144, 10.822], [9.692, 6.279, 11.784], [7.457, 2.755, 10.966], [6.822, 8.779, 10.329], [9.403, 1.272, 12.213], [1.323, 4.971, 5.754], [8.034, 4.657, 5.477], [4.728, 7.453, 5.901], [4.507, 6.543, 8.354], [7.152, 0.854, 8.601], [3.943, 8.838, 6.197], [2.936, 7.589, 10.209], [4.949, 4.838, 6.202], [9.775, 5.18, 9.556], [9.481, 3.463, 7.301], [6.614, 1.457, 5.404], [8.233, 0.871, 7.382], [0.058, 4.29, 5.015], [7.429, 10.004, 9.451], [9.863, 6.744, 16.882], [4.004, 7.921, 9.059], [1.112, 4.947, 7.382], [1.286, 8.006, 5.735], [6.84, 9.169, 11.893], [2.279, 1.652, 12.872], [4.82, 10.1, 5.77], [6.773, 6.34, 7.168], [8.504, 3.852, 11.43], [10.236, 7.696, 9.603], [9.26, 3.594, 5.684], [5.319, 1.043, 6.26], [2.594, 3.176, 9.088], [1.962, 4.387, 9.886], [2.388, 0.102, 12.409], [9.29, 6.03, 7.365], [9.034, 8.709, 5.656], [0.013, 8.662, 5.007], [8.076, 6.075, 6.284], [2.578, 8.879, 5.346], [1.52, 6.485, 5.257], [8.101, 0.973, 5.759], [3.867, 3.633, 12.383], [10.397, 9.571, 14.003], [9.202, 6.596, 10.254], [7.832, 5.095, 13.902], [3.565, 8.89, 7.776], [4.25, 2.17, 5.864], [3.808, 9.902, 12.762], [5.155, 1.163, 11.613], [6.915, 5.404, 23.287], [5.478, 2.609, 17.298], [4.203, 5.641, 23.387], [9.927, 8.793, 17.194], [5.253, 3.617, 19.72], [10.197, 5.135, 14.805], [7.572, 4.309, 20.142], [4.319, 1.738, 23.426], [8.227, 0.289, 23.429], [2.562, 6.788, 20.448], [3.744, 5.465, 17.886], [8.441, 10.471, 19.284], [5.74, 2.318, 13.957], [6.984, 7.331, 22.6], [1.421, 3.597, 21.818], [5.281, 7.354, 23.82], [0.0, 3.521, 23.406], [10.279, 10.132, 18.63], [8.527, 8.147, 18.851], [4.444, 2.399, 15.606], [7.402, 0.187, 14.623], [8.516, 5.61, 16.002], [8.369, 1.192, 21.014], [8.057, 9.931, 17.094], [9.577, 9.111, 23.222], [3.472, 9.659, 21.22], [5.948, 4.408, 13.483], [6.023, 3.518, 11.298], [7.007, 3.462, 18.369], [8.043, 8.089, 23.993], [8.33, 6.214, 21.456], [9.193, 5.14, 22.98], [5.71, 1.987, 21.993], [3.743, 5.335, 19.805], [2.733, 2.147, 22.344], [4.913, 5.428, 21.572], [1.221, 4.124, 12.603], [2.349, 5.053, 22.824], [2.998, 0.03, 23.586], [8.502, 9.044, 21.511], [6.405, 3.909, 21.838], [9.924, 8.038, 14.19], [7.136, 5.569, 17.764], [8.26, 3.712, 16.6], [10.276, 6.8, 23.466], [4.192, 8.968, 23.056], [4.87, 9.025, 19.65], [5.828, 0.23, 13.282], [4.65, 3.688, 23.901], [5.511, 0.048, 23.546], [8.038, 3.328, 22.885], [5.741, 7.102, 19.641], [5.184, 8.668, 17.385], [7.63, 6.527, 19.5], [3.044, 1.51, 16.774], [9.404, 1.833, 22.763], [7.267, 7.315, 15.61], [0.225, 0.383, 23.374], [5.247, 4.581, 15.272], [6.49, 9.323, 15.948], [6.847, 0.148, 21.92], [9.728, 4.401, 12.996], [3.512, 10.167, 18.722], [2.896, 7.381, 23.282], [1.706, 0.251, 21.853], [3.514, 7.47, 15.326], [1.312, 6.858, 22.075], [5.817, 8.802, 21.653], [0.479, 1.779, 21.249], [0.137, 5.183, 21.446], [0.854, 8.827, 22.189], [2.467, 3.808, 20.063], [4.889, 0.258, 15.345], [1.432, 9.721, 13.431], [10.247, 1.454, 10.802], [2.072, 6.732, 13.048], [7.788, 1.431, 11.897], [5.026, 6.407, 16.578], [1.327, 8.532, 16.602], [9.556, 10.278, 12.793], [3.172, 9.735, 16.617], [8.732, 1.526, 15.935], [5.836, 8.728, 14.09], [5.651, 6.27, 12.809], [8.076, 1.745, 18.355], [6.328, 10.369, 19.775], [3.985, 7.71, 13.191], [7.506, 7.474, 13.304], [1.572, 6.114, 11.043], [1.251, 6.814, 15.135], [3.723, 2.015, 18.895], [10.221, 10.275, 15.461]]}, "structure_after_r2SCAN": {"cell_angstrom": [10.5, 10.5, 29.0], "elements": "O O O Si O O Si Si O O O O O O Si O O Si Si O O O Si O O Si Si Si Si O O O Si Si O O O O O O O O O Si O Si O O O O O O Si Si Si O Si O Si O Si O O Si O Si Si O O O O O O O Hf Hf O O O Hf O O O Hf O Hf Hf O O O O Hf O Hf O O Hf O Hf O Hf O O Hf O Hf O O O O O O Hf O O O O Hf Hf Hf O O O O O Hf O Hf O O O Hf Hf Hf O O Hf O Hf O O O O O O O O O O Y O O Y La O O O O Y Y Y Y La O", "tags": "01010100010011000111100111110000001010000111001100110011100000001111001121211112211112222111111121111222212212222111221122211112121121122122112111111111111111111111", "positions_angstrom": [[1.491, 1.993, 8.629], [3.667, 2.401, 9.992], [9.067, 2.102, 5.123], [4.647, 2.606, 11.206], [9.126, 8.83, 7.281], [2.843, 3.48, 14.617], [10.117, 4.784, 8.005], [3.852, 3.66, 6.292], [1.049, 8.034, 7.348], [5.378, 8.521, 9.75], [8.272, 7.332, 5.28], [5.706, 0.946, 7.85], [7.405, 2.226, 9.407], [0.281, 10.14, 8.838], [5.2, 6.271, 6.907], [8.322, 10.027, 5.086], [3.523, 3.583, 7.852], [0.911, 0.843, 9.72], [2.475, 3.254, 13.093], [9.733, 2.347, 13.325], [7.766, 7.324, 10.193], [2.605, 4.09, 5.38], [10.39, 8.672, 8.283], [1.984, 0.142, 10.754], [9.7, 6.287, 11.755], [7.458, 2.747, 10.916], [6.868, 8.764, 10.264], [9.438, 1.25, 12.146], [1.323, 4.971, 5.754], [8.034, 4.657, 5.477], [4.728, 7.453, 5.901], [4.507, 6.543, 8.354], [7.152, 0.854, 8.601], [3.943, 8.838, 6.197], [2.994, 7.622, 10.238], [4.949, 4.838, 6.202], [9.784, 5.165, 9.55], [9.481, 3.463, 7.301], [6.614, 1.457, 5.404], [8.233, 0.871, 7.382], [0.058, 4.29, 5.015], [7.469, 9.993, 9.402], [9.964, 6.706, 16.755], [4.028, 7.932, 9.053], [1.112, 4.947, 7.382], [1.286, 8.006, 5.735], [6.929, 9.175, 11.811], [2.33, 1.642, 12.833], [4.82, 10.1, 5.77], [6.773, 6.34, 7.168], [8.48, 3.852, 11.407], [10.258, 7.691, 9.592], [9.26, 3.594, 5.684], [5.319, 1.043, 6.26], [2.584, 3.171, 9.073], [1.966, 4.403, 9.837], [2.464, 0.109, 12.317], [9.29, 6.03, 7.365], [9.034, 8.709, 5.656], [0.013, 8.662, 5.007], [8.076, 6.075, 6.284], [2.578, 8.879, 5.346], [1.52, 6.485, 5.257], [8.101, 0.973, 5.759], [3.885, 3.633, 12.268], [10.512, 9.519, 13.878], [9.222, 6.585, 10.225], [7.903, 5.148, 13.803], [3.565, 8.89, 7.776], [4.25, 2.17, 5.864], [3.904, 9.944, 12.621], [5.263, 1.171, 11.442], [6.924, 5.454, 22.984], [5.527, 2.596, 17.081], [4.211, 5.691, 23.084], [10.029, 8.761, 17.032], [5.278, 3.68, 19.442], [10.292, 5.081, 14.704], [7.618, 4.33, 19.855], [4.328, 1.788, 23.123], [8.235, 0.34, 23.126], [2.591, 6.837, 20.153], [3.713, 5.537, 17.579], [8.502, 10.448, 19.06], [5.8, 2.358, 13.757], [6.993, 7.382, 22.297], [1.429, 3.647, 21.514], [5.29, 7.404, 23.516], [0.009, 3.571, 23.103], [10.364, 10.109, 18.472], [8.575, 8.144, 18.621], [4.491, 2.424, 15.412], [7.509, 0.223, 14.469], [8.604, 5.622, 15.845], [8.386, 1.243, 20.731], [8.183, 9.934, 16.906], [9.586, 9.162, 22.919], [3.485, 9.73, 20.92], [6.038, 4.442, 13.322], [6.027, 3.545, 11.17], [7.07, 3.455, 18.108], [8.052, 8.14, 23.69], [8.338, 6.264, 21.152], [9.202, 5.191, 22.677], [5.719, 2.038, 21.69], [3.757, 5.38, 19.499], [2.742, 2.198, 22.041], [4.922, 5.478, 21.269], [1.236, 4.094, 12.461], [2.357, 5.104, 22.52], [3.006, 0.08, 23.283], [8.511, 9.095, 21.208], [6.413, 3.96, 21.535], [10.016, 8.001, 14.082], [7.156, 5.557, 17.489], [8.352, 3.706, 16.4], [10.285, 6.851, 23.163], [4.201, 9.018, 22.753], [4.906, 9.043, 19.364], [5.928, 0.262, 13.139], [4.659, 3.738, 23.598], [5.519, 0.099, 23.243], [8.046, 3.378, 22.582], [5.763, 7.1, 19.333], [5.251, 8.698, 17.162], [7.656, 6.526, 19.216], [3.08, 1.529, 16.544], [9.413, 1.883, 22.46], [7.4, 7.375, 15.461], [0.234, 0.434, 23.07], [5.292, 4.597, 15.083], [6.589, 9.374, 15.78], [6.855, 0.198, 21.617], [9.777, 4.387, 12.921], [3.554, 10.178, 18.441], [2.905, 7.432, 22.979], [1.715, 0.302, 21.55], [3.587, 7.504, 15.143], [1.321, 6.909, 21.772], [5.826, 8.852, 21.35], [0.49, 1.832, 20.945], [0.145, 5.234, 21.132], [0.863, 8.878, 21.886], [2.486, 3.85, 19.757], [4.976, 0.311, 15.154], [1.549, 9.656, 13.309], [10.266, 1.473, 10.743], [2.163, 6.653, 12.97], [7.825, 1.409, 11.825], [5.109, 6.447, 16.363], [1.43, 8.474, 16.467], [9.658, 10.251, 12.686], [3.228, 9.742, 16.358], [8.919, 1.539, 15.794], [5.893, 8.741, 13.969], [5.723, 6.302, 12.684], [8.15, 1.747, 18.115], [6.364, 10.392, 19.474], [4.038, 7.731, 13.017], [7.598, 7.492, 13.199], [1.599, 6.129, 11.002], [1.394, 6.717, 15.08], [3.75, 2.027, 18.679], [10.383, 10.246, 15.323]]}, "run_times": ["melt and quench of 2 cells with the learned potential PET-MAD, 64 runs (164 atoms): 2,254 to 5,238 s each on 4 vCPUs (AMD EPYC, Intel Xeon).", "r²SCAN relaxation, 128 runs (164 atoms): 128 to 759 s each on 16 vCPUs (AMD EPYC, Intel Xeon).", "HSE06 single point, 4 runs (164 atoms): 476 to 512 s each on 16 vCPUs (AMD EPYC)."]}